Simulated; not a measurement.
{"material": "amorphous Si₅₃C₃₀H₁₀N₇ at 2.502 g/cm³", "family": "covalent amorphous films", "design": {"base": "Si", "second": "H", "second_percent": 10, "third": "N", "third_percent": 7, "fourth": "C", "fourth_percent": 30, "packing": 100}, "nominal_atomic_percent": {"C": 30.0, "H": 10.0, "N": 7.0, "Si": 53.0}, "method": "One cell of this glass, which learned potentials quenched from the melt and DFT then relaxed. One cell's values scatter about the glass's. Springs hindered gas molecules from forming while it was hot, and where there is Si they also hinder any O from bonding to C or H. The density is an input. So fast a quench leaves far more dangling bonds than a real film has, and the composition may really crystallise or unmix. VASP then calculated the cells in r²SCAN+rVV10 at one k-point, without spin. A cell counts as relaxed if no force is over 0.15 eV/Å. A learned potential proposes how the ions follow a strain or a field, and directions in which it slides are pinned. That can leave one cell's modulus a fifth too high. The moduli are Voigt's averages, an upper bound. Neighbours are counted within 0.4 Å of the sum of their covalent radii but not across four-membered rings, and their means are over the atoms other than hydrogen. The mean bond length averages each kind of bond's median, and leaves out bonds to hydrogen. The formation energy is from the elements' crystals and molecules, whose runs had their own cutoff and k-meshes, with no correction. The electrons' responses are plain r²SCAN's. The spectrum is of independent electrons on a finer mesh, with the empty bands raised by HSE06's shift. The index is at 633 nm, from ε∞ in a finite field, with that spectrum's dispersion. A defect's absorption can pull a cell's index below √ε∞.", "check_against_measurements": {"summary": "Against measurements on deposited films, at their measured densities, this method's mean error, and its root-mean-square error in a change, were: Young's modulus 15% high and 31% (9 cases, and 4 with no value); index 31% high and 76% (10 cases, and 7 with no value); dielectric constant κ 4% low and 23% (13 cases, and 1 with no value). Over amorphous materials of all sorts, they were 1% high and 2% for 50 bond lengths, and 1% high and 13% for 53 coordination numbers. The index did no better than predicting no change. No formation energy or thermal conductivity was compared.", "properties": {"Young's modulus": {"bar": "missed, with an error in a change of 31%, against a bar of 22% and 143% for predicting no change", "least_change_taken_as_resolved": "37%"}, "dielectric constant κ": {"bar": "missed, with an error in a change of 23%, against a bar of 15% and 40% for predicting no change", "least_change_taken_as_resolved": "27%"}, "mean bond length": {"bar": "missed, with an error in a change of 2.7% among films, against a bar of 2% and 22% for predicting no change", "least_change_taken_as_resolved": "4%"}, "mean coordination number": {"bar": "missed, with an error in a change of 13% (15% among films), against a bar of 10% and 69% for predicting no change", "least_change_taken_as_resolved": "17%"}}, "failed": {"refractive index": "an error in a change of 76%, against a bar of 3.5% and 18% for predicting no change"}}, "atoms_in_the_cell": {"C": 32, "H": 11, "N": 7, "Si": 57}, "density_g_per_cm3": 2.502, "youngs_modulus_gpa": 179.181, "mean_coordination": 3.896, "mean_bond_length_angstrom": 1.979, "formation_energy_ev_per_atom": 0.079, "pressure_gpa": -3.319, "static_dielectric_constant": 13.077, "refractive_index": 3.147, "bulk_modulus_gpa": 99.915, "shear_modulus_gpa": 74.59, "electronic_dielectric_constant": 8.74, "hse06_gap_between_levels_at_gamma_ev": 0.787, "failures": [], "structure_from_the_learned_potential": {"cubic_cell_side_angstrom": 11.16, "positions_angstrom": {"C": [[8.999, 7.908, 4.615], [4.179, 5.492, 9.922], [2.701, 4.569, 7.224], [10.443, 9.187, 1.979], [0.566, 2.956, 5.803], [7.593, 8.578, 1.63], [6.044, 8.201, 5.772], [7.717, 5.866, 6.477], [5.645, 3.278, 0.265], [5.541, 6.066, 1.473], [6.325, 7.229, 8.868], [8.0, 2.742, 2.299], [9.002, 10.839, 3.344], [8.568, 3.068, 10.39], [10.877, 6.051, 6.654], [9.41, 4.781, 4.229], [9.171, 8.468, 10.244], [8.735, 8.325, 7.537], [2.189, 8.693, 3.492], [9.465, 1.867, 4.915], [9.263, 3.563, 7.266], [4.108, 6.062, 4.237], [0.222, 4.018, 9.422], [10.747, 4.054, 1.353], [6.32, 4.013, 8.435], [8.913, 5.762, 9.219], [8.611, 0.166, 0.426], [4.426, 8.281, 0.158], [6.931, 3.25, 5.28], [8.796, 5.831, 1.233], [0.506, 6.568, 3.328], [7.087, 10.198, 9.219]], "H": [[10.624, 0.999, 7.428], [1.486, 6.481, 8.796], [2.571, 10.282, 0.751], [3.684, 7.925, 8.714], [3.274, 2.276, 5.906], [2.586, 7.047, 6.122], [0.24, 9.053, 8.39], [2.758, 0.256, 6.084], [3.961, 11.095, 2.759], [8.338, 0.856, 7.444], [10.022, 10.623, 5.818]], "N": [[5.722, 10.789, 0.882], [5.131, 8.677, 2.946], [4.824, 5.904, 7.016], [0.083, 6.53, 10.914], [6.834, 6.306, 3.591], [7.553, 10.562, 5.779], [6.219, 1.265, 9.73]], "Si": [[4.639, 7.328, 9.683], [7.882, 8.849, 5.932], [10.202, 2.145, 6.588], [8.883, 3.895, 0.948], [1.1, 5.284, 8.027], [2.195, 2.865, 6.773], [2.897, 4.938, 0.07], [3.47, 5.846, 6.01], [9.424, 1.359, 10.318], [8.377, 3.177, 4.131], [10.937, 7.314, 5.053], [5.516, 7.457, 4.162], [1.474, 7.52, 0.146], [2.941, 9.363, 10.781], [6.89, 0.034, 10.791], [8.919, 0.149, 5.059], [0.561, 4.845, 11.066], [4.71, 0.916, 1.543], [9.948, 9.241, 8.63], [6.024, 0.2, 6.152], [0.771, 8.136, 2.242], [9.559, 4.032, 9.061], [10.91, 10.594, 3.284], [3.8, 9.606, 3.602], [6.21, 6.856, 7.027], [0.099, 1.926, 4.154], [0.535, 2.188, 10.174], [9.542, 6.696, 10.729], [3.822, 2.639, 0.021], [5.431, 5.085, 3.075], [7.63, 8.488, 9.076], [5.762, 9.094, 1.367], [9.072, 9.462, 0.619], [8.682, 0.032, 8.626], [2.618, 6.83, 3.278], [2.59, 10.061, 6.707], [10.432, 4.446, 5.855], [7.283, 6.723, 1.813], [8.854, 8.997, 3.047], [6.084, 2.837, 2.112], [7.057, 5.581, 9.406], [3.316, 10.737, 8.886], [7.449, 4.014, 6.861], [8.217, 6.172, 4.713], [3.768, 6.8, 1.24], [5.696, 0.092, 8.514], [2.577, 1.771, 9.113], [1.051, 9.257, 4.927], [0.016, 2.25, 1.673], [5.641, 2.153, 4.792], [10.338, 5.361, 2.637], [9.182, 6.511, 7.496], [5.629, 5.076, 11.112], [4.654, 9.575, 5.776], [6.691, 2.883, 9.927], [8.936, 1.054, 2.032], [4.445, 4.736, 8.228]]}}, "structure_relaxed_by_dft": {"cubic_cell_side_angstrom": 11.16, "positions_angstrom": {"C": [[9.003, 7.913, 4.63], [4.167, 5.464, 9.943], [2.712, 4.556, 7.212], [10.436, 9.255, 2.037], [0.584, 2.91, 5.766], [7.605, 8.595, 1.624], [6.033, 8.206, 5.773], [7.704, 5.856, 6.485], [5.62, 3.242, 0.262], [5.541, 6.075, 1.471], [6.314, 7.214, 8.898], [7.994, 2.749, 2.29], [8.926, 10.85, 3.37], [8.571, 3.064, 10.386], [10.893, 6.036, 6.657], [9.413, 4.804, 4.222], [9.2, 8.471, 10.253], [8.731, 8.307, 7.543], [2.185, 8.748, 3.483], [9.445, 1.895, 4.909], [9.271, 3.557, 7.267], [4.114, 6.077, 4.228], [0.237, 3.996, 9.418], [10.731, 4.055, 1.347], [6.313, 3.993, 8.437], [8.925, 5.758, 9.23], [8.627, 0.174, 0.43], [4.429, 8.279, 0.173], [6.914, 3.263, 5.266], [8.801, 5.846, 1.235], [0.515, 6.608, 3.318], [7.091, 10.18, 9.219]], "H": [[10.61, 0.983, 7.427], [1.536, 6.484, 8.791], [2.678, 10.413, 0.73], [3.662, 7.921, 8.717], [3.325, 2.278, 5.855], [2.556, 7.038, 6.105], [0.254, 9.115, 8.376], [2.785, 0.224, 6.041], [3.954, 11.082, 2.755], [8.318, 0.877, 7.472], [9.978, 10.648, 5.825]], "N": [[5.738, 10.763, 0.872], [5.141, 8.694, 2.952], [4.821, 5.911, 7.034], [0.117, 6.53, 10.925], [6.844, 6.331, 3.591], [7.528, 10.571, 5.823], [6.226, 1.238, 9.741]], "Si": [[4.605, 7.31, 9.697], [7.881, 8.85, 5.942], [10.21, 2.143, 6.584], [8.874, 3.91, 0.944], [1.121, 5.29, 8.024], [2.228, 2.85, 6.729], [2.888, 4.847, 0.127], [3.478, 5.855, 6.006], [9.422, 1.353, 10.306], [8.362, 3.214, 4.113], [10.953, 7.314, 5.055], [5.519, 7.458, 4.158], [1.528, 7.522, 0.159], [2.932, 9.393, 10.807], [6.916, 0.009, 10.794], [8.861, 0.18, 5.072], [0.575, 4.845, 11.071], [4.73, 0.9, 1.446], [9.951, 9.229, 8.626], [6.003, 0.227, 6.216], [0.773, 8.205, 2.218], [9.567, 4.031, 9.06], [10.87, 10.624, 3.413], [3.813, 9.619, 3.593], [6.206, 6.859, 7.038], [0.092, 1.896, 4.117], [0.548, 2.159, 10.135], [9.567, 6.699, 10.739], [3.784, 2.619, 11.086], [5.445, 5.094, 3.079], [7.635, 8.465, 9.096], [5.766, 9.061, 1.355], [9.09, 9.469, 0.636], [8.669, 0.016, 8.624], [2.606, 6.846, 3.261], [2.58, 10.033, 6.69], [10.42, 4.441, 5.845], [7.286, 6.741, 1.808], [8.827, 9.009, 3.063], [6.061, 2.805, 2.117], [7.06, 5.562, 9.414], [3.301, 10.683, 8.87], [7.45, 3.99, 6.867], [8.212, 6.182, 4.728], [3.678, 6.767, 1.186], [5.678, 0.072, 8.534], [2.579, 1.729, 9.026], [1.043, 9.255, 4.95], [0.075, 2.298, 1.736], [5.644, 2.126, 4.775], [10.333, 5.393, 2.624], [9.178, 6.494, 7.499], [5.603, 5.056, 11.135], [4.66, 9.592, 5.783], [6.692, 2.862, 9.931], [8.95, 1.062, 2.048], [4.457, 4.731, 8.241]]}}, "run_times": ["melt and quenches on learned NEPs in LAMMPS, and an anneal on PET-MAD-S 1.6, 6 runs (106 to 107 atoms): 2,762 to 3,677 s each on 4 vCPUs (AMD EPYC, Intel Xeon).", "r²SCAN+rVV10 relaxation in VASP, 6 runs (106 to 107 atoms): 280 to 1,981 s each on 16 vCPUs (AMD EPYC, Intel Xeon).", "r²SCAN response to a field in VASP, 4 runs (106 to 107 atoms): 564 to 1,908 s each on 16 vCPUs (AMD EPYC, Intel Xeon).", "r²SCAN+rVV10 force constants in VASP, 4 runs (106 to 107 atoms): 438 to 583 s each on 16 vCPUs (AMD EPYC, Intel Xeon).", "r²SCAN+rVV10 elastic constants in VASP, 6 runs (106 to 107 atoms): 689 to 986 s each on 16 vCPUs (AMD EPYC, Intel Xeon).", "HSE06 levels in VASP, 4 runs (106 to 107 atoms): 87 to 184 s each on 16 vCPUs (AMD EPYC, Intel Xeon).", "r²SCAN optical spectrum in VASP, 4 runs (106 to 107 atoms): 283 to 524 s each on 16 vCPUs (AMD EPYC, Intel Xeon)."]}